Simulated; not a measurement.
{"formula": "V10Si6C", "space_group": "P-31m", "property": "relaxed structure and formation energy", "method": {"name": "r²SCAN", "program": "dft", "known_error": "On alloys and other crystals with few anions or none in our tests, it missed measured formation enthalpies by 0.05 eV per atom and volumes by 1.5% on average. Its competing phases and elements may have used one too. Put on one zero, their energies agreed within 0.13 meV per atom in nine of ten, but about one magnetic run in fifty ended in another state."}, "notes": ["A learned potential took the relaxation's first steps, and DFT finished it. No distortion of lower symmetry was looked for, except any that an order of spins or orbitals brings, so the crystal may be unstable against one.", "The hull is built from a list of measured and predicted phases of these elements, in the same method. Most of those were relaxed by a learned potential and then loosely by DFT, which in a few left the potential's cell as it was.", "In our tests the cohesive energies of 22 transition metals missed by 0.4 eV per atom on average, and a compound carries its elements' errors in proportion.", "The states at the Fermi level are averaged over about 0.1 eV.", "A label such as V1 counts that element's sites, in the structure's order.", "The formation energy is relative to bcc V, diamond Si and graphite.", "Our list of phases has no other structure of this formula, so none was compared."], "caution": "Some of these results are doubtful; see the notes after them.", "values": {"formation_energy_eV_per_atom": -0.683, "energy_above_hull_meV_per_atom": 0, "cohesive_energy_eV_per_atom": 5.53, "band_gap_eV": 0.0, "states_at_fermi_level_per_eV_per_atom": 0.71, "unenhanced_sommerfeld_coefficient_mJ_per_K2_per_mol_of_atoms": 1.67, "density_g_per_cm3": 5.48, "volume_Å3_per_atom": 12.3, "magnetic_order": "ferromagnetic", "kind_of_order_is_decided_in_this_method": false, "net_moment_μB_per_formula_unit": 0.66, "dimensions_of_bonding": 3, "is_polar": false, "nearest_neighbours_Å": {"V–C": 2.06, "V–V": 2.4, "V–Si": 2.46}, "neighbours": {"V1": "8 V (2 at 2.40 and 6 at 3.01 Å) and 6 Si at 2.49 Å", "V2": "8 V (2 at 2.40 and 6 at 3.03 Å) and 6 Si at 2.46 Å", "V3": "1 C at 2.06 Å, 5 Si at 2.48 to 2.68 Å and 10 V at 2.90 to 3.03 Å", "Si": "9 V at 2.46 to 2.68 Å and 2 Si at 2.71 and 2.83 Å", "C": "6 V at 2.06 Å [CV₆ octahedron]"}, "lowest_mixture_of_other_formulas": [{"formula": "V5Si3", "space_group": "I4/mcm", "share_of_atoms": 0.605, "formation_energy_eV_per_atom": -0.622, "structure_is_from": "the Materials Project"}, {"formula": "V3SiC", "space_group": "Pnma", "share_of_atoms": 0.294, "formation_energy_eV_per_atom": -0.657, "structure_is_by_analogy": true}, {"formula": "VSi2", "space_group": "P6_222", "share_of_atoms": 0.101, "formation_energy_eV_per_atom": -0.464, "structure_is_from": "the Materials Project"}], "energy_above_that_mixture_meV_per_atom": -66}, "structure": {"cell": {"a": 7.1, "c": 4.791}, "sites": [["V", "2c", "1/3", "2/3", 0], ["V", "2d", "1/3", "2/3", 0.5], ["V", "6k", 0.2377, 0, 0.2456], ["Si", "6k", 0.4016, 0, 0.7428], ["C", "1a", 0, 0, 0]], "relaxed_in": "r²SCAN", "before_relaxation": {"source": "a guess, made by putting other elements into another crystal's structure, and relaxing or resizing it with learned potentials", "space_group": "P-31m", "cell": {"a": 7.1, "c": 4.81}, "sites": [["V", "2c", "1/3", "2/3", 0], ["V", "2d", "1/3", "2/3", 0.5], ["V", "6k", 0.2381, 0, 0.2469], ["Si", "6k", 0.402, 0, 0.7434], ["C", "1a", 0, 0, 0]]}}, "notes_on_the_results": {"notes": ["The relaxed crystal is itself among the listed phases, one built by analogy with a form of V₁₀Si₆B.", "The magnetic order is undecided, since the lowest states are too close to rank with confidence. DFT often gives a metal weak moments that the real one lacks, so this one's may not be real."]}, "run_times": {"relaxation_and_ground_state": ["The learned potential PET-OMat, first guess at the structure, which DFT may not use (17 atoms): 10 s on 4 vCPUs (AMD EPYC).", "r²SCAN single point, 2 runs (17 atoms): 10 s (200 k-points, light settings) and 24 s (80 k-points, spin-polarised) on 4 vCPUs (AMD EPYC).", "r²SCAN single point, 9 runs: from 8 s to 56 s (both of those: 17 atoms, 200 k-points, spin-polarised, light settings) on 16 vCPUs (AMD EPYC), summing to 2.5 min.", "r²SCAN relaxation (17 atoms, 216 k-points, 5 steps): 12 s on 16 vCPUs (AMD EPYC).", "r²SCAN single point with band energies (17 atoms, 539 k-points, bands at 160 k-points, spin-polarised): 44 s on 16 vCPUs (AMD EPYC).", "Together these used 58 vCPU-minutes."]}}